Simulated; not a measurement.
{"formula": "Al2Si4O11", "space_group": "P-1", "property": "orbital make-up of the electronic states", "method": {"name": "r²SCAN+rVV10, with Löwdin's projections of the states", "program": "our DFT code", "known_error": "In our tests on 61 crystals, our DFT code and VASP agreed within 0.05 eV on a centre and 1 point on a share nine times in ten, but another choice of orbitals often changes a share by 10 to 60% of itself, and typically moves a centre by 0.1 eV, or by 0.3 for an early metal's d and 0.7 for a metal's p."}, "notes": ["Our DFT code projects the states on free atoms' orbitals, made orthogonal by Löwdin's method, and our own script averages over energy, so counts and shares are approximate.", "A shell's centre is the mean energy of the middle 80% of its filled states, over all its element's atoms, and its marks are the means around their 10% and 90% points. Its count includes its share of the bonds, so a formally empty shell has one too.", "What a shell has below the lowest energy that is counted, as in the 2s bands of N, O and F, is left out, so its count can be short.", "Energies are from the valence-band top, and states are counted down to −12 eV. A shell may have gaps between its marks, so its centre is a mean and needn't be a level. Weight in a distant band can pull a mark far out, and the centre too.", "The shares of the highest filled and the lowest empty state are means over any states that are degenerate with them. Those within 0.3 eV can differ, since a flatter band nearby can outweigh that state.", "The remaining notes are on the crystal's structure and ground state.", "The gap in r²SCAN+rVV10 is typically 20 to 30% too narrow, by our tests."], "caution": "Some of these results are doubtful; see the notes after them.", "values": {"filled_shells": {"Al 3p": {"electrons_per_atom": 0.7, "centre_eV": -4.16, "lower_mark_eV": -7.0, "upper_mark_eV": -1.1}, "Si 3p": {"electrons_per_atom": 0.9, "centre_eV": -5.83, "lower_mark_eV": -7.9, "upper_mark_eV": -3.3}, "O 2p": {"electrons_per_atom": 5.2, "centre_eV": -3.85, "lower_mark_eV": -7.5, "upper_mark_eV": -1.5}}, "shares_within_0.3_eV_of_the_valence_band_top_percent": {"O 2p": 95, "Al 3p": 3, "the rest": 2}, "shares_within_0.3_eV_of_the_conduction_band_bottom_percent": {"Al 3p": 4, "Si 3p": 4, "O 2p": 3, "the rest": 90}, "shares_of_the_highest_filled_state_percent": {"O 2p": 96, "Al 3p": 2, "the rest": 1}, "shares_of_the_lowest_empty_state_percent": {"O 2p": 1, "the rest": 98}}, "structure": {"cell": {"a": 5.181, "b": 5.188, "c": 9.363, "alpha": 85.86, "beta": 79.26, "gamma": 61.36}, "sites": [["Al", "2i", 0.1879, 0.1873, -0.0002], ["Si", "2i", 0.2325, 0.5103, 0.7021], ["Si", "2i", 0.4128, 0.137, 0.2993], ["O", "1a", 0, 0, 0], ["O", "2i", 0.0612, 0.2811, 0.3687], ["O", "2i", 0.1163, 0.4895, 0.8749], ["O", "2i", 0.3998, 0.1813, 0.6319], ["O", "2i", 0.4612, 0.6431, 0.6755], ["O", "2i", 0.449, 0.0757, 0.1259]], "relaxed_in": "r²SCAN+rVV10", "starting_structure": "a measured one from the Crystallography Open Database"}, "ground_state": {"method": "r²SCAN+rVV10", "program": "our DFT code", "energy_above_hull_meV_per_atom": 55, "magnetic_order": "none"}, "notes_on_the_results": {"notes": ["The rest of the states lies in shells that aren't named, such as most elements' outer s, or in no orbital, as between the atoms. At the conduction-band bottom it is so large that the named shells are a poor description."]}, "run_times": {"this_property": ["Our DFT code, r²SCAN+rVV10 single point with density of states (17 atoms, 108 k-points, 936-point k-mesh for the density of states): 40 s on 16 vCPUs (AMD EPYC)."]}}